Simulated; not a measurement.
{"material": "amorphous SiO₂/largely crystalline HfO₂ with an oxide layer of 50% Ba and 50% Ga", "family": "dipole layers between amorphous silica and largely crystalline hafnia", "design": {"dopant": "Ga", "codopant": "Ba", "share": 50}, "added_cations_1e14_per_cm2": {"Ba": 3.63, "Ga": 3.63}, "method": "Learned potentials made this structure. NEP89 quenched the two films, and PET-MAD relaxed them, and then, with every mass set to 25 u, melted the middle of the stack at 5000 K, held it at 3200 K for 4.5 ps, cooled it to 1400 K in 9 ps and then to 100 K, and relaxed it. r²SCAN at 500 eV (PAW, Γ point, dipole correction) then relaxed it for up to 12 steps, towards 0.12 eV/Å. Atoms tagged 0 stayed where the potentials put them, and those tagged 2 moved as one body. The undoped stacks' and crystalline oxides' values were calculated beforehand in the DFT code, with the same PAW files. A threshold shift is the vacuum step of a blank, which is the same stack with a layer of HfO₂, less this stack's.", "check_against_measurements": "This method missed its check: for six elements, differences between mean shifts were 0.32 V off, where 0.25 was allowed and predicting no change gives 0.44. That supports a large change's direction, and not its size. The other quantities are unchecked. No measured shift was compared for Ba. No measured shift was compared for Ga.", "limits": "There is no silicon channel, gate metal or fixed charge, and the layer was put at the interface by hand. The potentials have no explicit long-range electrostatics. PET-MAD's energies favour large dipoles more than r²SCAN's do, so it probably exaggerates differences between layers. The slab's free faces can set its gap. The melt's height is fixed by an assumed volume for each oxide, which the added thickness mostly repeats.", "note": "This is one small glass. Its step scatters from glass to glass by 0.6 to 1.2 V, depending on the layer, so only the mean of many is a prediction. A state's shares are as the DFT code divides it among the atoms, and another division would give other shares.", "zero_of_the_shifts": "The blank only adds HfO₂ to HfO₂, which should shift nothing, yet its vacuum step lies 0.26 ± 0.05 V from that of the stack with no layer, for an unknown cause. So the zero of these shifts is unsure by about that much, and those from the blank were mostly more negative than the measured ones.", "threshold_shift_of_all_cells_V": {"mean": -0.695, "standard_error": 0.082, "cells": 128, "mean_from_the_stack_with_no_layer": -0.43}, "r2SCAN": {"vacuum_step_hafnia_less_silica_eV": -0.393, "slab_gap_eV": 3.92, "highest_filled_state_shares": {"O": 0.92, "Si": 0.0, "Hf": 0.07, "Ba": 0.0, "Ga": 0.0}, "lowest_empty_state_shares": {"O": 0.56, "Si": 0.09, "Hf": 0.24, "Ba": 0.03, "Ga": 0.08}, "threshold_shift_V": -1.127, "largest_force_left_eV_per_angstrom": 0.101, "dopants": {"Ba": {"effective_coordination_number": 5.78, "oxygen_bond_angstrom": 2.726, "share_of_its_oxygens_on_Si": 0.43, "share_of_its_oxygens_on_Hf": 0.65}, "Ga": {"effective_coordination_number": 3.98, "oxygen_bond_angstrom": 1.859, "share_of_its_oxygens_on_Si": 0.21, "share_of_its_oxygens_on_Hf": 0.79}}, "Si_O_Si_bridges": 42, "oxygens_on_one_Si": 12, "O_O_bonds": 0}, "structure_from_the_learned_potentials": {"cell_angstrom": [10.5, 10.5, 29.0], "elements": "O Si O Si O O O Si O O Si Si O O Si Si O Si O Si O O O O O O Si O O Si Si O Si O O O O O O O O O Si O Si Si Si Si O O O O O O O O Si Si O O O O Si Si O O Si O O O O Si O O Hf O Hf O O O O O O O Hf Hf O Hf O O O O O O O O O O O Hf O Hf O O O Hf Hf O Hf O Hf O O O O Hf O O O O O Hf Hf Hf O Hf O Hf O O O O O Hf Hf O Hf Hf Hf O Hf O Hf O O O O Ba Ga O Ga O O O Ba Ga Ba Ba O O Ga O", "tags": "100110101110011100010110001110011100100000011001011110001000101100111110121121111111111222122111222222212111222122212121222111112221211222211122111111111111111111", "positions_angstrom": [[5.188, 7.837, 14.95], [8.084, 5.656, 6.508], [2.458, 1.23, 7.704], [8.607, 0.126, 11.4], [3.925, 6.055, 9.859], [4.621, 7.228, 5.413], [2.265, 2.984, 9.827], [8.967, 0.831, 7.092], [3.89, 7.549, 11.969], [5.83, 8.049, 10.229], [2.129, 1.879, 11.102], [7.81, 8.662, 6.71], [7.625, 8.585, 8.343], [8.53, 6.226, 10.658], [3.031, 6.396, 11.206], [6.617, 9.196, 9.449], [8.011, 5.58, 8.137], [2.859, 3.557, 5.675], [8.404, 7.239, 6.181], [8.239, 6.435, 14.688], [5.014, 1.647, 7.151], [0.473, 5.87, 17.574], [1.471, 0.662, 10.197], [6.356, 9.006, 6.078], [0.539, 3.223, 7.873], [4.599, 8.04, 7.877], [7.815, 2.972, 10.338], [8.994, 3.896, 9.64], [7.782, 8.017, 14.446], [5.016, 5.669, 5.827], [3.93, 6.607, 8.303], [6.634, 10.284, 14.776], [1.228, 7.401, 9.086], [2.485, 5.344, 12.262], [9.648, 1.973, 6.144], [4.716, 5.544, 7.405], [9.879, 9.841, 10.755], [10.43, 6.488, 8.861], [6.643, 5.344, 5.743], [5.637, 10.237, 8.666], [2.336, 6.854, 8.061], [2.965, 3.714, 7.287], [6.07, 1.26, 8.298], [7.249, 4.004, 11.522], [5.475, 7.732, 11.774], [10.417, 3.417, 6.354], [4.815, 8.59, 6.347], [3.373, 9.123, 17.592], [9.85, 0.458, 8.387], [7.336, 10.091, 10.567], [0.103, 1.76, 17.757], [3.568, 1.571, 11.687], [1.685, 7.174, 10.638], [3.967, 4.629, 5.08], [7.546, 1.38, 7.651], [0.984, 8.976, 8.952], [6.266, 8.738, 14.3], [3.644, 0.997, 6.562], [3.87, 9.921, 6.132], [9.304, 4.615, 6.123], [1.04, 2.19, 12.27], [1.226, 3.705, 5.372], [9.113, 5.538, 9.298], [7.622, 5.574, 11.86], [8.76, 9.914, 6.305], [3.258, 1.998, 5.316], [0.322, 10.317, 9.513], [5.998, 8.941, 12.687], [8.524, 1.744, 11.144], [8.57, 5.868, 13.138], [8.69, 10.194, 12.924], [2.073, 2.758, 8.239], [9.688, 6.569, 15.351], [3.305, 9.135, 22.098], [0.698, 7.472, 16.358], [8.062, 9.957, 16.841], [1.552, 8.021, 22.383], [10.454, 9.086, 15.154], [4.546, 5.549, 19.566], [9.679, 1.537, 14.844], [0.766, 4.05, 14.593], [8.594, 2.59, 20.194], [4.691, 2.479, 20.063], [5.187, 7.824, 20.372], [6.192, 0.497, 16.752], [3.409, 7.21, 19.797], [6.436, 0.129, 18.846], [10.303, 0.108, 23.486], [8.552, 4.206, 23.912], [5.051, 4.205, 23.92], [9.26, 10.436, 19.603], [8.554, 1.4, 23.861], [1.555, 9.46, 23.91], [1.939, 1.571, 15.33], [10.144, 8.189, 18.285], [3.526, 9.5, 19.194], [10.302, 9.136, 22.097], [8.552, 9.458, 23.912], [5.052, 6.648, 23.863], [3.304, 5.355, 23.488], [10.3, 1.358, 21.902], [3.305, 0.105, 23.489], [1.55, 6.65, 23.855], [1.301, 0.187, 19.917], [1.549, 1.401, 23.859], [3.219, 4.084, 19.445], [10.328, 1.671, 19.721], [1.895, 5.5, 19.805], [6.803, 0.106, 23.489], [3.305, 3.886, 22.098], [8.551, 2.77, 22.386], [2.967, 1.471, 17.903], [6.799, 3.887, 22.099], [3.304, 1.359, 21.906], [5.053, 9.457, 23.916], [0.002, 6.38, 19.441], [6.797, 6.609, 21.907], [1.866, 9.5, 17.007], [6.8, 9.137, 22.096], [7.109, 2.187, 17.435], [10.302, 6.608, 21.902], [8.551, 8.021, 22.386], [6.801, 5.355, 23.49], [3.175, 0.872, 19.813], [6.895, 7.407, 18.223], [8.904, 10.239, 14.961], [3.213, 7.498, 17.727], [3.432, 2.76, 16.058], [1.556, 4.208, 23.912], [3.304, 6.609, 21.905], [5.056, 1.4, 23.865], [8.476, 7.918, 20.3], [8.554, 6.647, 23.856], [6.754, 2.409, 19.341], [6.937, 6.174, 19.768], [10.304, 3.884, 22.097], [5.053, 8.019, 22.387], [1.554, 2.77, 22.385], [10.304, 5.356, 23.485], [3.348, 4.101, 17.514], [7.827, 9.147, 18.732], [1.412, 7.944, 20.279], [5.052, 2.769, 22.389], [6.801, 1.361, 21.905], [7.335, 5.38, 15.422], [4.593, 9.785, 16.833], [1.729, 2.655, 20.206], [0.17, 7.814, 12.857], [0.675, 2.317, 14.05], [6.46, 2.347, 9.569], [1.41, 0.795, 16.937], [8.836, 5.424, 19.537], [6.622, 4.312, 19.006], [3.666, 4.122, 14.655], [9.26, 3.981, 16.637], [0.174, 9.246, 19.75], [5.433, 2.032, 13.011], [5.123, 5.959, 16.538], [6.221, 6.322, 12.104], [5.09, 1.864, 15.664], [2.192, 5.112, 14.111], [1.853, 6.77, 14.883]]}, "structure_after_r2SCAN": {"cell_angstrom": [10.5, 10.5, 29.0], "elements": "O Si O Si O O O Si O O Si Si O O Si Si O Si O Si O O O O O O Si O O Si Si O Si O O O O O O O O O Si O Si Si Si Si O O O O O O O O Si Si O O O O Si Si O O Si O O O O Si O O Hf O Hf O O O O O O O Hf Hf O Hf O O O O O O O O O O O Hf O Hf O O O Hf Hf O Hf O Hf O O O O Hf O O O O O Hf Hf Hf O Hf O Hf O O O O O Hf Hf O Hf Hf Hf O Hf O Hf O O O O Ba Ga O Ga O O O Ba Ga Ba Ba O O Ga O", "tags": "100110101110011100010110001110011100100000011001011110001000101100111110121121111111111222122111222222212111222122212121222111112221211222211122111111111111111111", "positions_angstrom": [[5.187, 7.939, 14.93], [8.084, 5.656, 6.508], [2.458, 1.23, 7.704], [8.618, 0.152, 11.379], [3.94, 6.053, 9.848], [4.621, 7.228, 5.413], [2.276, 3.011, 9.814], [8.967, 0.831, 7.092], [3.894, 7.554, 11.953], [5.835, 8.054, 10.227], [2.124, 1.911, 11.082], [7.81, 8.662, 6.71], [7.625, 8.585, 8.343], [8.51, 6.253, 10.635], [3.047, 6.395, 11.19], [6.621, 9.199, 9.449], [8.011, 5.58, 8.137], [2.859, 3.557, 5.675], [8.404, 7.239, 6.181], [8.27, 6.518, 14.658], [5.014, 1.647, 7.151], [0.566, 5.977, 17.497], [1.488, 0.693, 10.156], [6.356, 9.006, 6.078], [0.539, 3.223, 7.873], [4.599, 8.04, 7.877], [7.814, 2.997, 10.339], [8.998, 3.911, 9.642], [7.786, 8.088, 14.413], [5.016, 5.669, 5.827], [3.93, 6.607, 8.303], [6.657, 10.373, 14.723], [1.229, 7.402, 9.089], [2.526, 5.315, 12.222], [9.648, 1.973, 6.144], [4.716, 5.544, 7.405], [9.9, 9.876, 10.75], [10.43, 6.488, 8.861], [6.643, 5.344, 5.743], [5.637, 10.237, 8.666], [2.336, 6.854, 8.061], [2.965, 3.714, 7.287], [6.07, 1.26, 8.298], [7.26, 4.035, 11.526], [5.477, 7.756, 11.776], [10.417, 3.417, 6.354], [4.815, 8.59, 6.347], [3.441, 9.22, 17.481], [9.85, 0.458, 8.387], [7.362, 10.106, 10.539], [0.165, 1.824, 17.661], [3.55, 1.595, 11.683], [1.699, 7.172, 10.629], [3.967, 4.629, 5.08], [7.546, 1.38, 7.651], [0.984, 8.976, 8.952], [6.278, 8.819, 14.271], [3.644, 0.997, 6.562], [3.87, 9.921, 6.132], [9.304, 4.615, 6.123], [1.008, 2.228, 12.214], [1.226, 3.705, 5.372], [9.112, 5.549, 9.301], [7.634, 5.612, 11.859], [8.76, 9.914, 6.305], [3.258, 1.998, 5.316], [0.338, 10.331, 9.504], [5.998, 8.987, 12.657], [8.524, 1.768, 11.136], [8.599, 5.931, 13.114], [8.704, 10.215, 12.895], [2.073, 2.758, 8.239], [9.714, 6.69, 15.317], [3.419, 9.25, 21.995], [0.758, 7.577, 16.306], [8.099, 10.052, 16.791], [1.666, 8.136, 22.28], [10.489, 9.206, 15.107], [4.659, 5.68, 19.465], [9.662, 1.639, 14.77], [0.743, 4.145, 14.518], [8.701, 2.707, 20.09], [4.79, 2.596, 19.954], [5.299, 7.967, 20.262], [6.248, 0.614, 16.694], [3.516, 7.343, 19.696], [6.473, 0.251, 18.774], [10.417, 0.223, 23.383], [8.666, 4.321, 23.809], [5.165, 4.32, 23.817], [9.338, 10.541, 19.52], [8.668, 1.515, 23.758], [1.669, 9.575, 23.807], [1.958, 1.661, 15.232], [10.25, 8.3, 18.201], [3.585, 9.598, 19.082], [10.416, 9.251, 21.994], [8.666, 9.573, 23.809], [5.166, 6.763, 23.76], [3.418, 5.47, 23.385], [10.414, 1.473, 21.799], [3.419, 0.22, 23.386], [1.664, 6.764, 23.752], [1.394, 0.297, 19.832], [1.663, 1.516, 23.756], [3.323, 4.217, 19.408], [10.421, 1.773, 19.629], [1.999, 5.633, 19.726], [6.917, 0.221, 23.386], [3.419, 4.001, 21.994], [8.665, 2.885, 22.283], [3.009, 1.526, 17.79], [6.913, 4.002, 21.996], [3.418, 1.474, 21.803], [5.167, 9.572, 23.813], [0.101, 6.5, 19.365], [6.911, 6.724, 21.804], [1.932, 9.567, 16.89], [6.914, 9.252, 21.993], [7.206, 2.292, 17.358], [10.416, 6.723, 21.799], [8.665, 8.136, 22.283], [6.915, 5.47, 23.387], [3.266, 0.979, 19.712], [7.002, 7.511, 18.125], [8.929, 10.332, 14.918], [3.305, 7.596, 17.621], [3.453, 2.833, 16.026], [1.67, 4.322, 23.809], [3.418, 6.724, 21.802], [5.17, 1.514, 23.762], [8.586, 8.025, 20.203], [8.668, 6.762, 23.753], [6.852, 2.534, 19.257], [7.035, 6.282, 19.674], [10.418, 3.999, 21.994], [5.167, 8.134, 22.284], [1.668, 2.885, 22.282], [10.418, 5.47, 23.382], [3.411, 4.169, 17.478], [7.868, 9.268, 18.68], [1.514, 8.069, 20.183], [5.166, 2.884, 22.286], [6.915, 1.476, 21.802], [7.378, 5.447, 15.381], [4.648, 9.91, 16.728], [1.835, 2.758, 20.101], [0.21, 7.904, 12.857], [0.667, 2.407, 13.994], [6.461, 2.363, 9.563], [1.449, 0.851, 16.827], [8.942, 5.538, 19.451], [6.734, 4.43, 18.901], [3.672, 4.198, 14.621], [9.308, 4.091, 16.627], [0.264, 9.361, 19.662], [5.419, 2.128, 13.016], [5.164, 6.008, 16.475], [6.228, 6.348, 12.113], [5.14, 1.998, 15.634], [2.198, 5.177, 14.073], [1.866, 6.86, 14.786]]}, "run_times": ["melt and quench of 2 cells with the learned potential PET-MAD, 64 runs (162 atoms): 2,363 to 5,085 s each on 4 vCPUs (AMD EPYC, Intel Xeon).", "r²SCAN relaxation, 128 runs (162 atoms): 105 to 721 s each on 16 vCPUs (AMD EPYC, Intel Xeon).", "HSE06 single point, 4 runs (162 atoms): 420 to 1,134 s each on 16 vCPUs (AMD EPYC, Intel Xeon)."]}